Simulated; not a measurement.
{"formula": "FeGa3", "space_group": "P4_2/mnm", "property": "a calculation that gave no result", "of": {"calculation": "a core-hole calculation", "settings": {"element": "Ga", "functional": "hse06"}}, "method": {"name": "a core-hole calculation in HSE06, for the crystal as relaxed in r²SCAN", "program": "dft"}, "notes": ["The remaining notes are on the crystal's structure and ground state.", "In an intermetallic compound, boride, carbide or silicide of a transition metal, the gap in r²SCAN can be too wide as well as too narrow."], "structure": {"cell": {"a": 6.185, "c": 6.495}, "sites": [["Fe", "4f", 0.157, 0.157, 0], ["Ga", "4c", 0, 0.5, 0], ["Ga", "8j", 0.3447, 0.3447, 0.2637]], "relaxed_in": "r²SCAN", "starting_structure": "a measured one from the Crystallography Open Database"}, "ground_state": {"method": "r²SCAN", "program": "dft", "energy_above_hull_meV_per_atom": 0, "magnetic_order": "none"}, "notes_on_the_results": {"notes": ["The DFT code gave no binding energy, since with the hole the supercell's moments or occupations changed by more than it allows for a hole."]}, "run_times": {"this_calculation": ["HSE06 single point (16 atoms, 32 k-points): 20 s on 16 vCPUs (AMD EPYC).", "r²SCAN DFPT permittivity and Born charges with their ground state (16 atoms, 128 k-points, 128-point k-mesh for the density and further k-points of its own for the field's response): 21 s on 16 vCPUs (AMD EPYC).", "pydefect, image-charge correction: 3 s on 4 vCPUs (AMD EPYC).", "HSE06 ΔSCF core-level binding energy from a ground state and a spin-polarised core-hole run, with its final state rejected (32 atoms, 16 k-points): 69 min on 16 vCPUs (AMD EPYC).", "Together these used 19 vCPU-hours."]}}